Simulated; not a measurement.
{"formula": "NiCr2S4", "space_group": "C2/m", "property": "pair of antisites", "of": {"defect": "Cr and Ni on each other's sites", "charge": 0}, "method": {"name": "r²SCAN supercell, relaxed in a fixed cell", "program": "dft", "known_error": "It wasn't checked against measurement; in our tests larger cells changed it by up to 0.52 eV, and may change it by more where the two atoms aren't neighbours or leave their sites."}, "notes": ["Two nearby atoms of unlike elements, from among Cr and Ni, were exchanged in an antiferromagnetic supercell of 70 atoms that repeats every 10.6 Å, and all atoms were relaxed in the fixed cell.", "Only the neutral defect was calculated, though in a crystal with a gap a charged one may cost less.", "The remaining notes are on the crystal's structure and ground state.", "A real form can lie above another if it is made at high pressure or temperature. DFT can also misrank two forms, as r²SCAN puts rutile above anatase, and hcp Co above bcc.", "A non-collinear magnetic order, of which none was calculated, may be lower.", "r²SCAN's large moments can open a gap in a chalcogenide or pnictide of Fe, Co or Ni that is really a metal, as FeSe is, though a real gap may also be over twice as wide.", "r²SCAN can choose the wrong magnetic order, or give one to a crystal that really has none."], "caution": "The crystal's structure or ground state is in some doubt; see the notes after the results.", "structure": {"cell": {"a": 12.468, "b": 3.445, "c": 5.898, "beta": 116.99}, "sites": [["Ni", "2a", 0, 0, 0], ["Cr", "4i", 0.262, 0, 0.2818], ["S", "4i", 0.1208, 0, 0.4474], ["S", "4i", 0.3656, 0, 0.0214]], "relaxed_in": "r²SCAN", "starting_structure": "a measured one from the Crystallography Open Database"}, "values": {"energy_to_exchange_two_nearby_atoms_eV": 0.42}, "ground_state": {"method": "r²SCAN", "program": "dft", "energy_above_hull_meV_per_atom": 10, "magnetic_order": "antiferromagnetic", "kind_of_order_is_decided_in_this_method": false}, "notes_on_the_results": {"notes": ["The pair is Cr–Ni (2.92 Å), whose exchange takes 0.42 eV.", "The mean distance to the atoms that were nearest to each site goes from 2.41 to 2.43 Å with Ni on Cr's site (6 S, which end at 2.29 to 2.60 Å) and from 2.42 to 2.42 Å with Cr on Ni's site (6 S).", "The exchanged atoms' moments: Ni +1.3 μB, against +1.3 on its own site; Cr −2.7 μB, against −2.6 on its own site. Each is counted in a sphere whose size follows the atom's shortest bond, so part of a change can come from that. The crystal's gap in r²SCAN is 0.44 eV, and the swap leaves no level deep in it, and no free electrons or holes.", "A learned potential (PET-OMat) gave DFT its first guess, and found no other low minimum by pushing the atoms around this pair, leaving aside any in which it goes back.", "The remaining notes are on the crystal's structure and ground state.", "The crystal lies 10 meV per atom above another structure of this formula, one from our own calculations in space group I4_1md.", "The magnetic order is undecided, since the lowest states are too close to rank with confidence."]}, "run_times": {"this_property": ["The learned potential PET-OMat, relaxations of a supercell with an antisite pair (70 atoms, 1 defect position): 31 s on 16 vCPUs (AMD EPYC).", "r²SCAN relaxation in a fixed cell, 2 runs (70 atoms, 12 k-points, spin-polarised): 57 s (4 steps) and 74 s (5 steps) on 16 vCPUs (AMD EPYC).", "r²SCAN single point, 4 runs (spin-polarised): from 32 s (14 atoms, 180 k-points) to 2.0 min (70 atoms, 36 k-points) on 16 vCPUs (AMD EPYC), summing to 4.3 min.", "r²SCAN single point (14 atoms, 60 k-points, spin-polarised): 12 s on 4 vCPUs (AMD EPYC).", "Together these used 1.9 vCPU-hours.", "Its runs, timed or not, include those on the perfect crystal."]}}